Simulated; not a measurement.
{"formula": "BaLa2In2O7", "space_group": "P4_2/mnm", "property": "point defect", "of": {"defect": "In vacancy"}, "method": {"name": "r²SCAN supercell at one k-point, searched from several starting structures in PBEsol, corrected for its size, and set against HSE06's band edges", "program": "VASP 6.6.1, with our DFT code for the band edges and the permittivity, and pydefect 0.10.1 for the correction"}, "notes": ["The remaining notes are on the crystal's structure and ground state.", "The gap in r²SCAN is typically 20 to 30% too narrow, by our tests."], "caution": "Some of these results are doubtful; see the notes after them.", "structure": {"cell": {"a": 5.942, "c": 20.798}, "sites": [["Ba", "4f", 0.2421, 0.2421, 0], ["La", "8j", 0.2257, 0.2257, 0.1846], ["In", "8j", 0.2424, 0.2424, 0.3989], ["O", "4e", 0, 0, 0.0914], ["O", "4e", 0, 0, 0.3679], ["O", "4g", 0.2969, 0.7031, 0], ["O", "8h", 0, 0.5, 0.1131], ["O", "8j", 0.3136, 0.3136, 0.29]], "relaxed_in": "r²SCAN", "starting_structure": "a measured one from the Crystallography Open Database"}, "values": {"host_band_gap_eV": 4.08, "stable_charges": [3, 2, 1, 0, -2, -3], "transition_levels": [{"charges": "+3/+2", "above_valence_band_eV": 0.46, "below_conduction_band_eV": 3.62}, {"charges": "+2/+1", "above_valence_band_eV": 0.62, "below_conduction_band_eV": 3.46}, {"charges": "+1/0", "above_valence_band_eV": 1.05, "below_conduction_band_eV": 3.03}, {"charges": "0/-2", "above_valence_band_eV": 1.08, "below_conduction_band_eV": 3.0}, {"charges": "-2/-3", "above_valence_band_eV": 1.22, "below_conduction_band_eV": 2.86}], "formation_energy_with_fermi_level_at_valence_band_top_eV": {"+3": 2.65, "+2": 3.11, "+1": 3.73, "0": 4.78, "-1": 6.11, "-2": 6.94, "-3": 8.16}, "formation_energy_with_fermi_level_in_mid_gap_eV": 2.04, "growth_for_these_energies": {"favours_the_defect": "most", "chemical_potentials_from_elements_at_0_K_eV": {"In": -3.21}, "in_equilibrium_with": ["O₂ gas at 1000 K and 1 bar", "solid BaLaInO₄ (structure by analogy)", "solid La₂O₃ from the Materials Project"]}, "opposite_growth": {"chemical_potentials_from_elements_at_0_K_eV": {"In": 0.0}, "in_equilibrium_with": ["elemental In"], "adds_to_formation_energy_eV": 3.21}, "unpaired_electrons": {"+3": 0, "+2": 1, "+1": 0, "0": 1, "-2": 1, "-3": 0}, "capture_of_a_carrier": {"charge_before": 0, "captures": "electron", "zero_phonon_line_eV": 2.76, "relaxation_energy_eV": 3.15, "mean_phonon_energy_meV": null, "huang_rhys_factor": null, "classical_barrier_to_nonradiative_capture_eV": null, "emission_peak_if_radiative_eV": null, "emission_width_at_300_K_eV": null}}, "ground_state": {"method": "r²SCAN", "program": "our DFT code", "energy_above_hull_meV_per_atom": 0, "magnetic_order": "none"}, "notes_on_the_results": {"notes": ["Charges from +3 to −3 were calculated, in a supercell of 96 atoms whose images lie 8.4 Å apart. There, at one mean-value k-point, away from Γ, VASP relaxed 65 defect structures with PBEsol, and then, with r²SCAN, the best at each charge that the defect held. A relaxation stops, often at its first step in the second functional, once it is predicted to gain under 4 meV more in the first or 8 meV in the second, and that gain is counted. One that runs out of steps may have up to 50 meV left. The size correction (after Kumagai and Oba) uses a static permittivity of 22.", "Aligned by the mean electrostatic potential, HSE06's valence-band top lies 0.65 eV below r²SCAN's, and its conduction-band bottom 0.17 eV above r²SCAN's, whose gap is 3.27 eV with the supercell's settings. Unless it is said below, a deep level stays put while those edges move, so its depth changes by that edge's shift.", "The level (0/−2) takes more than one electron at once (negative U), and there the charge −1 lies 0.25 eV higher.", "At a charge of −3, its 6 nearest O (at first 2.12 to 2.34 Å away) move about 0.1 Å outwards. At a charge of −2, with one unpaired electron and 87% of the atoms' spin on eight O, its 6 nearest O (at first 2.12 to 2.34 Å away) move about 0.1 Å outwards. At a charge of 0, with one unpaired electron and 76% of the atoms' spin on two O, one O atom nearby moves 2.1 Å, and then has 1 O at 1.36 Å, while one other O atom moves 1.1 Å towards the site. At a charge of +1, one O atom nearby moves 2.0 Å, into the empty site, and then has 2 O at 1.43 to 1.52 Å, while one other O atom moves 1.1 Å towards the site. At a charge of +2, with one unpaired electron and 80% of the atoms' spin on three O, one O atom nearby moves 2.0 Å, into the empty site, and then has 2 O at 1.36 to 1.39 Å, while one other O atom moves 1.0 Å towards the site.", "At a charge of 0 the defect can capture an electron from the conduction-band bottom, which frees 2.76 eV. The atoms then rearrange, by 13.7 amu^½ Å in mass-weighted distance, and give 3.15 eV to phonons, which is more than that, so it gives off no light. Of that relaxation, 0.06 eV is the correction for the cell's size, mostly for the ions' polarisation beyond it. The motion and its forces are only those within the cell. An atom moves by 1.5 Å or more, so that distance is too long if a like site lies nearer. By the forces that set off that motion, the phonons' mean energy is 15 meV, and so the Huang–Rhys factor is 209. The two states' parabolas cross 0.01 eV up, which is the classical barrier to capture without light. Any error in HSE06's gap passes into these energies. This capture is at the level (0/−1), 1.33 eV above the valence-band top and 2.76 eV below the conduction-band bottom. That isn't among the levels above, since the state at a charge of −1 misses being stable by 0.25 eV where it comes nearest. In that state, with two unpaired electrons and 60% of the atoms' spin on five O, its 6 nearest O (at first 2.12 to 2.34 Å away) move about 0.1 Å outwards. One pair of parabolas doesn't describe so long a move, so the phonons' energy, the Huang–Rhys factor and the barrier can't be trusted. In our tests in GaN, this method's emission peaks were 0.15 to 0.9 eV too low.", "At a charge of −1 or above, the vacancy's holes can bond the anions around it in many ways. So further starting structures brought those anions together, or moved one towards the empty site. The most promising new structures, if any, were also relaxed in r²SCAN, and count where it finds them clearly lower. A still lower one isn't ruled out. Not every starting structure settled in the search for a distortion that traps a hole at a charge of −3, so a lower state at a charge of −2 may have been missed.", "These further numbers aren't settled. At a charge of −2 the search for a trapped hole found one that is bound by 1.27 eV, but its atoms hadn't come to rest. The distortion that traps the hole costs 0.82 eV, so that its light would peak at 2.00 eV.", "O₂ is taken as no richer than at 1000 K and 1 bar, and all else is at 0 K. With the Fermi level less than 1.36 eV below the conduction-band bottom its energy is below zero, so it would form until it had pushed the Fermi level back.", "The level (+3/+2) lies inside r²SCAN's own valence band, and would leave the gap if it moved with that edge to HSE06's. The level (+2/+1) lies inside r²SCAN's own valence band, and would leave the gap if it moved with that edge to HSE06's. By this method, the last hole at a charge of +3 is bound hardly more deeply, if at all, than one that traps itself in the perfect crystal, which gains 0.32 eV with its self-interaction avoided. So it may belong or pass to the host, and that charge may not be stable. The charge +2 is stable by only 0.08 eV, which is within this method's error, so it may not be stable at all. Its structure at a charge of +3 isn't described here, and may differ by bonds that are broken or made. Each charge's spin was chosen at a k-point that splits degenerate levels, and in PBEsol unless another came close there, so a higher one may be the true one. Only the nearest neighbours are listed, so longer bonds may be left out. HSE06 often makes so wide a gap too narrow, by a few tenths of an eV or, in the widest, by over 2 eV, so levels may lie further from one edge or both than is given, and one just inside the true gap may be missed. The edges' error also passes into the formation energies of charged states, and of those with a shallow or localised carrier."], "on_the_method": {"known_error": "This sort of defect wasn't checked systematically, but donors' levels deeper than 0.1 eV were 0.4 eV from measured ones on average, and anion vacancies' 0.6 eV; formation energies were 0.5 eV off for Schottky and Frenkel pairs, nearly all in halides, and a like calculation of neutral oxygen vacancies was 0.8 eV off."}}, "run_times": {"this_property": ["Our DFT code, r²SCAN single point (48 atoms, 16 k-points): 24 s on 4 vCPUs (AMD EPYC).", "Our DFT code, HSE06 single point with band energies (48 atoms, 16 k-points, bands at 1 k-point): 5.1 min on 32 vCPUs (AMD EPYC).", "Our DFT code, r²SCAN single point with band energies (48 atoms, 36 k-points, bands at 4 k-points): 16 s on 16 vCPUs (AMD EPYC).", "Our DFT code, r²SCAN DFPT Γ-point phonons, permittivity and Born charges with their ground state (48 atoms, 16 k-points, further k-points of its own for the field's response): 3.8 min on 16 vCPUs (AMD EPYC).", "pydefect, finite-size charge corrections, 88 runs: 2 to 7 s each on 4 vCPUs (AMD EPYC), summing to 4.3 min.", "Its runs, timed or not, include those on the perfect crystal, and any on an element, but not those behind its hull of competing phases."]}}